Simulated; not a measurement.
{"formula": "KSrUBr6", "space_group": "P-31c", "property": "electric field gradients and quadrupole couplings", "method": {"name": "r²SCAN+U (U = 1 eV on uranium)", "program": "dft", "known_error": "In our tests on 74 crystals, none a known magnet or with a U, 83 quadrupole couplings lay typically 10% from the measured ones, but small ones can be far off, and in four salts with nearly degenerate d orbitals Fe's Mössbauer splittings were mostly 1.6 to 3 times too large."}, "notes": ["The gradients are for atoms at rest. Vzz is the tensor's principal value of largest size. A coupling is the size of eQVzz/h, for the isotope's tabulated quadrupole moment Q (Stone, IAEA, INDC(NDS)-0833, 2021).", "Spin–orbit coupling is left out, which can move the gradients at and beside U. In our tests it moved some heavy elements' by next to nothing, and Bi's in Bi₂Se₃ by over half.", "The gradients are those of the magnetic state, whose order, uneven filling of the orbitals or slight distortion can give a site a gradient or an asymmetry that the structure's symmetry forbids. Where it makes a site's atoms differ, the largest is given. An NQR line leaves out the hyperfine field of that order, which would split it.", "The remaining notes are on the crystal's structure and ground state.", "The ground state's moments on uranium are the spins alone, without the orbital moments that spin–orbit coupling brings. The real moments on uranium, and their order, may be quite different, or they may vanish.", "In our tests on UO₂, CeO₂ and CeF₃, the gap in r²SCAN+U was about 1 to 3 eV too narrow (against the measured gaps in Chen and Kaltsoyannis, J. Phys. Chem. C 126, 11426, 2022; Lukens et al., Chemical Science, 2023; and Itoh et al., Journal of Luminescence, 2009).", "With spin–orbit coupling a gap in r²SCAN+U is usually too narrow, so it needn't be nearer the real one than the gap without.", "r²SCAN+U can choose the wrong magnetic order, or give one to a crystal that really has none."], "caution": "The crystal's structure or ground state is in some doubt; see the notes after the results.", "structure": {"cell": {"a": 7.773, "c": 13.799}, "sites": [["K", "2b", 0, 0, 0], ["Sr", "2c", "1/3", "2/3", 0.25], ["U", "2d", "2/3", "1/3", 0.25], ["Br", "12i", 0.012, 0.3667, 0.6299]], "relaxed_in": "r²SCAN+U (U = 1 eV on uranium)", "starting_structure": "a calculated one from the Alexandria database"}, "values": {"sites": {"K": {"Vzz_1e21_V_per_m2": 0.199, "asymmetry": 0.0, "isotope": "39K", "quadrupole_coupling_size_MHz": 0.29, "highest_NQR_line_MHz": 0.145}, "Sr": {"Vzz_1e21_V_per_m2": 1.29, "asymmetry": 0.0, "isotope": "87Sr", "quadrupole_coupling_size_MHz": 9.52, "highest_NQR_line_MHz": 1.59}, "U": {"Vzz_1e21_V_per_m2": null}, "Br": {"Vzz_1e21_V_per_m2": -7.46, "asymmetry": 0.6, "Vzz_axis": "at 85° to its shortest bond (to U)", "isotope": "79Br", "quadrupole_coupling_size_MHz": 55.7, "highest_NQR_line_MHz": 29.5}}}, "ground_state": {"method": "r²SCAN+U", "program": "dft", "energy_above_hull_meV_per_atom": 30, "magnetic_order": "ferromagnetic", "kind_of_order_is_decided_in_this_method": false}, "notes_on_the_results": {"notes": ["In 10²¹ V/m², Vzz comes out as +2.78 (asymmetry 0.00) at U. That isn't given as a value, since the f shell may be partly filled, and this calculation can't be relied on for which of its orbitals are filled.", "By Löwdin's projections, Br's p orbital along the axis of Vzz holds 1.87 electrons, and the two across it 1.80 each on average. These counts move charge from anions to cations, so they compare only between sites with like neighbours, and to about 0.03 electron. In our tests an imbalance of under 0.2 electron followed the gradient poorly.", "The remaining notes are on the crystal's structure and ground state.", "The magnetic order is undecided, since the lowest states are too close to rank with confidence. The spins lie 7.8 Å or more apart and hardly couple, so they would be paramagnetic at all but the lowest temperatures.", "The electrons with a U may settle in several states, and this is the lowest that a search found in this cell."]}, "run_times": {"this_property": ["r²SCAN+U single point with electric field gradients (18 atoms, 75 k-points, spin-polarised): 34 s on 16 vCPUs (AMD EPYC).", "r²SCAN+U single point (18 atoms, 75 k-points, spin-polarised): 48 s on 16 vCPUs (Intel Xeon).", "Together these used 22 vCPU-minutes."]}}